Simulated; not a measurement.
{"formula": "V3FePt12", "space_group": "P4/mmm", "property": "relaxed structure and formation energy", "method": {"name": "r²SCAN", "program": "our DFT code", "known_error": "On magnetic metals in our tests, it missed measured formation enthalpies by 0.08 eV per atom and volumes by 2% on average. Its competing phases and elements may have used any of our builds. Put on one zero, their energies agreed within 0.13 meV per atom in nine of ten, but about one magnetic run in fifty ended in another state."}, "notes": ["A learned potential took the relaxation's first steps, and DFT finished it. No distortion of lower symmetry was looked for, except any that an order of spins or orbitals brings, so the crystal may be unstable against one.", "The values with spin–orbit coupling rest on a further run, with no atom moved and the spins started along c. All the others leave it out. In our tests on six compounds, our DFT code and VASP differed by 0.01 eV per atom on average in the coupling's effect on the formation energy.", "The hull is built from a list of measured and predicted phases of these elements, in the same method. Most of those were relaxed by a learned potential and then loosely by DFT, which in a few left the potential's cell as it was.", "In our tests the cohesive energies of 22 transition metals missed by 0.4 eV per atom on average, and a compound carries its elements' errors in proportion.", "The states at the Fermi level are averaged over about 0.1 eV.", "A label such as V1 counts that element's sites, in the structure's order.", "The formation energy is relative to bcc V, ferromagnetic bcc Fe and fcc Pt.", "Our list of phases has no other structure of this formula, so none was compared.", "r²SCAN puts the magnetic metals Cr, Fe and Co too low in energy beside many of their compounds, so one that has been made can seem unstable, most of all where that element is among its competing phases. In our tests, the formation energies of CoSb, Co₂P, Zr₂Co, HfCo₂, FeGe, FeSi and Cr₃Si lay about 0.1 to 0.2 eV per atom above measured ones, but those of Pt's alloys with Cr or Fe (CrPt₃, FePt, FePt₃ and Fe₃Pt) lay about as far below.", "r²SCAN can give a metal moments that are too large, or that the real one lacks, and can choose the wrong order."], "values": {"formation_energy_eV_per_atom": -0.468, "energy_above_hull_meV_per_atom": 0, "cohesive_energy_eV_per_atom": 5.9, "band_gap_eV": 0.0, "states_at_fermi_level_per_eV_per_atom": 0.93, "unenhanced_sommerfeld_coefficient_mJ_per_K2_per_mol_of_atoms": 2.2, "density_g_per_cm3": 17.91, "volume_Å3_per_atom": 14.78, "magnetic_order": "ferromagnetic", "kind_of_order_is_decided_in_this_method": true, "net_moment_μB_per_formula_unit": 9.05, "formation_energy_with_spin_orbit_eV_per_atom": -0.453, "band_gap_with_spin_orbit_eV": 0.0, "states_at_fermi_level_with_spin_orbit_per_eV_per_atom": 0.9, "dimensions_of_bonding": 3, "is_polar": false, "nearest_neighbours_Å": {"V–Pt": 2.74, "Fe–Pt": 2.75, "Pt–Pt": 2.75}, "neighbours": {"V1 and V2": "12 Pt at 2.74 to 2.76 Å [cuboctahedron]", "Fe": "12 Pt (8 at 2.75 and 4 at 2.76 Å) [cuboctahedron]", "Pt1, Pt3 and Pt4": "4 V at 2.76 Å and 8 Pt at 2.75 to 2.76 Å [cuboctahedron]", "Pt2": "8 Pt at 2.75 Å and 4 Fe at 2.76 Å [cuboctahedron]", "Pt5": "2 V at 2.74 Å, 8 Pt (4 at 2.75 and 4 at 2.76 Å) and 2 Fe at 2.75 Å [cuboctahedron]"}, "shortest_distances_of_other_pairs_Å": {"V–Fe": 3.88, "V–V": 3.9, "Fe–Fe": 3.9}, "lowest_mixture_of_other_formulas": [{"formula": "VPt3", "space_group": "Pm-3m", "share_of_atoms": 0.75, "formation_energy_eV_per_atom": -0.524, "structure_is_from": "the Materials Project"}, {"formula": "FePt3", "space_group": "Pm-3m", "share_of_atoms": 0.25, "formation_energy_eV_per_atom": -0.297, "structure_is_from": "the Materials Project"}], "energy_above_that_mixture_meV_per_atom": -1}, "structure": {"cell": {"a": 3.896, "c": 15.575}, "sites": [["V", "1a", 0, 0, 0], ["V", "2g", 0, 0, 0.2511], ["Fe", "1b", 0, 0, 0.5], ["Pt", "1c", 0.5, 0.5, 0], ["Pt", "1d", 0.5, 0.5, 0.5], ["Pt", "2h", 0.5, 0.5, 0.2502], ["Pt", "4i", 0, 0.5, 0.1252], ["Pt", "4i", 0, 0.5, 0.3751]], "relaxed_in": "r²SCAN", "before_relaxation": {"source": "a calculated one from the Alexandria database", "space_group": "P4/mmm", "cell": {"a": 3.917, "c": 15.699}, "sites": [["V", "1a", 0, 0, 0], ["V", "2g", 0, 0, 0.2522], ["Fe", "1b", 0, 0, 0.5], ["Pt", "1c", 0.5, 0.5, 0], ["Pt", "1d", 0.5, 0.5, 0.5], ["Pt", "2h", 0.5, 0.5, 0.2495], ["Pt", "4i", 0, 0.5, 0.125], ["Pt", "4i", 0, 0.5, 0.3741]]}}, "run_times": {"relaxation_and_ground_state": ["The learned potential PET-OMat, first guess at the structure, which DFT may not use (16 atoms): 10 s on 4 vCPUs (Intel Xeon).", "Our DFT code, r²SCAN single point, 8 runs (16 atoms): from 22 s (32 k-points, spin-polarised) to 68 s (196 k-points, spin-polarised, light settings) on 4 vCPUs (Intel Xeon), summing to 6.3 min.", "Our DFT code, r²SCAN single point, 13 runs (spin-polarised): from 17 s (32 atoms, 100 k-points, light settings) to 2.0 min (32 atoms, 128 k-points, light settings) on 16 vCPUs, summing to 8.9 min.", "Our DFT code, r²SCAN relaxation, 4 runs (16 atoms, spin-polarised): from 19 s (196 k-points, 5 steps) to 65 s (864 k-points, 5 steps) on 16 vCPUs, summing to 2.6 min.", "Our DFT code, r²SCAN single point with band energies (16 atoms, 864 k-points, bands at 111 k-points, spin-polarised): 48 s on 16 vCPUs (AMD EPYC).", "Our DFT code, r²SCAN single point with density of states (16 atoms, 98 k-points, 784-point k-mesh for the density of states, spin-polarised): 19 s on 16 vCPUs (AMD EPYC).", "Our DFT code, r²SCAN+SOC single point with density of states (16 atoms, 98 k-points, 784-point k-mesh for the density of states): 54 s on 16 vCPUs (AMD EPYC).", "Together these used 4.0 vCPU-hours."]}}